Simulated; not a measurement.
{"formula": "Ba2PN3", "space_group": "P-1", "property": "electronic permittivity and Born charges", "method": {"name": "HSE06 perturbation theory, with the ions held, on the structure from r²SCAN", "program": "dft", "known_error": "In our tests of HSE06 on 19 crystals without moments, the electronic permittivity was typically 2% from the measured one, and at worst 35% too low."}, "notes": ["The indices and the reflectance, at normal incidence, hold well below the gap and above the vibrations, and the polarisability is by Clausius and Mossotti's relation. A single permittivity is a mean over directions, and the single index and the reflectance follow from the mean electronic permittivity. The principal indices are listed lowest first, and the birefringence is their spread.", "Tensors have x along a and y in the plane of a and b, and a Born tensor is that of the atom at its site's listed position, with a row for each direction of the field. An element's sites are numbered in the structure's order.", "The structure's stability wasn't tested in HSE06.", "The remaining notes are on the crystal's structure and ground state.", "The gap in r²SCAN is typically 20 to 30% too narrow, by our tests."], "values": {"electronic_permittivity": 4.83, "refractive_index": 2.2, "principal_refractive_indices": [2.093, 2.211, 2.284], "birefringence": 0.191, "reflectance_below_the_gap": 0.14, "electronic_polarisability_Å3_per_formula_unit": 13.8, "electronic_permittivity_tensor": [[4.38, -0.04, -0.02], [-0.04, 5.14, 0.14], [-0.02, 0.14, 4.96]], "born_charges_e": [{"site": "Ba1", "mean": 2.76, "tensor": [[2.72, -0.04, -0.04], [0.04, 2.71, 0.41], [-0.01, 0.39, 2.84]]}, {"site": "Ba2", "mean": 2.83, "tensor": [[2.52, 0.04, 0.03], [-0.01, 3.1, -0.24], [0.06, -0.26, 2.85]]}, {"site": "P", "mean": 2.98, "tensor": [[1.4, -0.16, -0.11], [-0.12, 3.53, 0.22], [-0.15, 0.27, 4.0]]}, {"site": "N1", "mean": -2.91, "tensor": [[-2.04, 0.23, 0.07], [0.18, -3.97, -0.2], [0.06, -0.4, -2.71]]}, {"site": "N2", "mean": -2.75, "tensor": [[-2.62, -0.13, 0.07], [-0.17, -2.19, -0.57], [0.09, -0.41, -3.44]]}, {"site": "N3", "mean": -2.9, "tensor": [[-1.98, 0.07, -0.02], [0.08, -3.18, 0.39], [-0.05, 0.41, -3.54]]}]}, "structure": {"cell": {"a": 5.942, "b": 6.208, "c": 6.973, "alpha": 72.72, "beta": 66.41, "gamma": 62.31}, "sites": [["Ba", "2i", 0.0752, 0.1921, 0.1602], ["Ba", "2i", 0.3289, 0.5605, 0.3028], ["P", "2i", 0.3744, 0.0552, 0.6797], ["N", "2i", 0.1817, 0.3365, 0.7266], ["N", "2i", 0.3166, 0.9616, 0.4979], ["N", "2i", 0.3914, 0.8489, 0.887]], "relaxed_in": "r²SCAN", "starting_structure": "a guess, made by putting other elements into another crystal's structure, and relaxing or resizing it with learned potentials"}, "ground_state": {"method": "r²SCAN", "program": "dft", "energy_above_hull_meV_per_atom": 0, "magnetic_order": "none"}, "run_times": {"this_property": ["HSE06 single point (12 atoms, 3×3×3 k-mesh): 13 s on 16 vCPUs (AMD EPYC).", "HSE06 DFPT permittivity and Born charges with their ground state (12 atoms, 3×3×3 k-mesh, further k-points of its own for the field's response): 87 s on 16 vCPUs (AMD EPYC).", "Together these used 27 vCPU-minutes."]}}